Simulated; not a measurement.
{"material": "amorphous Ni₆₄Si₃₆", "nominal_atomic_percent": {"Ni": 64.0, "Si": 36.0}, "how_its_cells_were_made": "The learned potential PET-MAD-S 1.6 cooled 6 melts of about 100 atoms (starting temperature 1600 to 1800 K) at 18 to 56 K/ps, with its pressure corrected to DFT's, to 45% of their starting temperature, and then to 300 K in a few ps. VASP, in r²SCAN at one k-point, without spin, then relaxed each glass's atoms and volume at 0 K. So fast a quench leaves more disorder than a real glass has, and the composition may really crystallise or unmix.", "cell": "Number 2 of 6. One cell's values scatter about the glass's.", "atoms_in_the_cell": {"Ni": 64, "Si": 36}, "structure": {"method": "A learned potential's quench, relaxed in r²SCAN by VASP.", "cubic_cell_side_angstrom": 10.338, "positions_angstrom": {"Ni": [[0.92, 4.05, 7.64], [3.31, 3.5, 0.16], [7.02, 0.23, 1.47], [3.4, 7.83, 6.6], [0.12, 5.19, 9.72], [3.36, 2.73, 7.97], [1.37, 7.07, 8.59], [3.99, 6.07, 2.44], [0.12, 9.07, 4.44], [9.79, 9.75, 6.72], [5.62, 8.44, 7.89], [9.05, 3.65, 0.91], [4.88, 10.17, 10.33], [6.01, 7.34, 5.27], [4.67, 0.32, 4.01], [6.82, 9.23, 3.67], [9.67, 0.9, 8.85], [0.6, 0.88, 3.09], [6.29, 6.6, 9.45], [2.3, 6.04, 0.48], [7.93, 6.64, 3.62], [3.21, 4.93, 6.64], [7.79, 7.15, 7.06], [9.43, 4.42, 6.11], [5.95, 1.33, 5.86], [4.96, 4.44, 8.61], [3.86, 6.72, 8.75], [9.03, 9.66, 0.28], [5.82, 5.19, 3.82], [9.77, 2.09, 6.74], [7.44, 4.75, 7.72], [6.53, 5.44, 1.38], [9.88, 6.69, 5.39], [1.74, 9.67, 7.89], [8.75, 1.98, 2.7], [1.71, 2.79, 5.77], [1.97, 8.83, 0.03], [4.43, 1.66, 1.67], [8.01, 9.23, 8.33], [6.86, 0.81, 9.22], [0.5, 9.03, 1.99], [1.6, 5.69, 2.91], [4.12, 8.26, 3.79], [8.67, 0.58, 4.82], [2.83, 10.12, 2.0], [2.84, 1.71, 3.81], [5.31, 2.77, 3.9], [7.04, 3.22, 9.62], [7.63, 3.06, 4.92], [8.73, 7.27, 9.58], [4.7, 0.53, 7.91], [3.33, 4.24, 4.16], [3.04, 0.62, 6.15], [5.59, 4.23, 6.07], [1.95, 7.36, 4.58], [1.19, 3.31, 3.26], [0.79, 2.62, 10.0], [6.99, 9.5, 6.23], [6.64, 2.73, 1.63], [4.38, 7.83, 0.7], [7.79, 8.04, 1.58], [9.7, 4.84, 3.63], [2.72, 0.93, 9.74], [9.16, 5.96, 1.48]], "Si": [[5.49, 6.23, 7.24], [2.53, 4.87, 8.85], [5.08, 9.59, 2.09], [1.41, 1.64, 7.9], [0.73, 0.41, 0.49], [4.93, 2.07, 9.78], [5.94, 7.26, 2.7], [10.18, 7.17, 3.14], [2.16, 2.06, 1.62], [0.9, 4.33, 1.31], [2.44, 7.74, 2.14], [4.6, 3.89, 2.12], [1.03, 8.01, 6.51], [7.73, 4.22, 2.88], [8.42, 8.38, 5.12], [6.79, 1.21, 3.57], [9.24, 3.41, 8.57], [8.46, 1.62, 0.33], [3.98, 2.65, 5.72], [4.55, 5.54, 0.23], [1.25, 4.99, 5.18], [0.84, 0.67, 5.49], [2.39, 9.72, 4.18], [7.91, 0.92, 7.16], [9.75, 6.08, 7.69], [9.89, 2.66, 4.57], [3.98, 6.24, 4.94], [8.0, 5.21, 9.94], [3.64, 8.98, 8.88], [10.21, 8.88, 8.82], [0.32, 7.3, 0.47], [8.88, 9.92, 2.69], [7.53, 5.38, 5.44], [6.06, 2.66, 7.66], [4.81, 9.46, 5.89], [6.7, 8.83, 10.08]]}}, "density": {"method": "The volume that VASP's r²SCAN gave after the learned potential's quench.", "known_error": "Against 31 measured amorphous metals it was 3% high on average, and its root-mean-square error in a change was 9%.", "g_per_cm3": 7.16}, "resistivity": {"method": "Calculated by the Kubo–Greenwood formula, in r²SCAN without spin, by our plane-wave PAW DFT code, at 500 eV on a shifted 3×3×3 mesh. The formula's delta function is broadened to a half-width of 0.1 eV at 1/e of its height. The conductivity is averaged over the axes. The structure is VASP's relaxed one, with no thermal motion, so the temperature enters only by the Fermi function. Spin–orbit coupling, localisation beyond the cell, and a real sample's impurities, voids and surfaces are left out.", "known_error": "It narrowly missed our bar on 93 measured amorphous metals with under 40% of Mn, Fe and Co. It was about 10% low on average, and the root-mean-square error of the logarithm was 26% (32% among films), against 53% for one constant. By a split made afterwards, the 71 that are based on transition metals give 21% against 28%, with 83% of clearly different pairs in the right order, where our bar is 85%. All ten that measure over 300 µΩ cm came out at 0.4 to 0.7 of that. Only one of the 93 held nitrogen, and none was a boride or phosphide of an early transition metal.", "at_300_k_microohm_cm": 147.0, "at_other_broadenings_microohm_cm": {"0.05 eV": 150.0, "0.2 eV": 145.0, "0.4 eV": 161.0}, "notes_on_the_results": {"cautions": ["Among the checked alloys that were calculated at 100 to 200 µΩ cm, one constant did as well as this method (22%), so a small difference from another such alloy may not be real."]}}, "density_of_states": {"method": "Our sums over the same levels, in r²SCAN without spin, by our plane-wave PAW DFT code, each broadened by exp(−x²/s²) with s = 0.15 eV, and counting both spins.", "known_error": "It wasn't checked against measurements. A measured Sommerfeld coefficient is larger than the bare one, by the electrons' coupling to vibrations and spins.", "at_the_fermi_level_per_ev_and_atom": 0.41}, "run_times": ["r²SCAN ground state and Kubo–Greenwood sums in our DFT code (100 atoms): 138 s on 16 vCPUs (AMD EPYC)."]}